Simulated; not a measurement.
{"formula": "KHgI3", "space_group": "Pna2_1", "property": "effective masses", "method": {"name": "r²SCAN+rVV10 without spin–orbit coupling or phonons, as the bare bands' conductivity masses, averaged over each edge's carriers at 300 K", "program": "The DFT code and BoltzTraP2 26.3.1", "known_error": "In our tests against HSE06 with spin–orbit coupling, r²SCAN's mean masses were 8% off for the electrons of 12 semiconductors and 13% off for the holes of nine, which were mostly too light."}, "notes": ["A carrier's mass is the harmonic mean over directions.", "The distance to the next band is the least at one k-point, among the states within 0.1 eV of the edge.", "Spin–orbit coupling on its heavy atoms can change the masses markedly.", "The remaining notes are on the crystal's structure and ground state.", "The gap of a halide in r²SCAN+rVV10 is typically 25 to 35% too narrow, by our tests.", "With spin–orbit coupling a gap in r²SCAN+rVV10 is usually too narrow, so it needn't be nearer the real one than the gap without."], "caution": "The crystal's structure or ground state is in some doubt; see the notes after the results.", "structure": {"cell": {"a": 8.439, "b": 8.252, "c": 11.653}, "sites": [["K", "4a", 0.1147, 0.0806, 0], ["Hg", "4a", 0.3262, 0.1412, 0.3404], ["I", "4a", -0.0558, 0.6861, 1.0063], ["I", "4a", 0.308, 0.3452, 0.8007], ["I", "4a", 0.2757, 0.3804, 0.1791]], "relaxed_in": "r²SCAN+rVV10", "starting_structure": "a calculated one from the Materials Project"}, "values": {"electron_mass_mₑ": 0.53, "electron_masses_by_direction_mₑ": {"along c": 0.44, "along b": 0.57, "along a": 0.61}, "electron_density_of_states_mass_mₑ": 0.5, "effective_density_of_conduction_states_at_300_K_per_cm3": 8.7e+18, "conduction_bottom_at": "Γ", "distance_to_the_next_conduction_band_eV": 0.16, "hole_mass_mₑ": 1.2, "hole_masses_by_direction_mₑ": {"along c": 0.62, "along a": 2.5, "along b": 2.6}, "hole_density_of_states_mass_mₑ": 1.4, "effective_density_of_valence_states_at_300_K_per_cm3": 4.3e+19, "valence_top_at": "Γ", "distance_to_the_next_valence_band_eV": 0.05}, "ground_state": {"method": "r²SCAN+rVV10", "program": "dft", "energy_above_hull_meV_per_atom": 1, "magnetic_order": "none"}, "notes_on_the_results": {"notes": ["The remaining notes are on the crystal's structure and ground state.", "The crystal's relaxation moved far from the starting structure.", "The ground state's band edges weren't searched for again with spin–orbit coupling, so its gap with that may be too wide."]}, "run_times": {"this_property": ["r²SCAN+rVV10 single point with band energies, 6 runs (20 atoms, 18 k-points): from 20 s (bands at 20 k-points) to 2.5 min (bands at 320 k-points) on 16 vCPUs (AMD EPYC), summing to 8.8 min.", "BoltzTraP2, band interpolation and Boltzmann transport (20 atoms, 12 bands, 385 irreducible k-points): 7 s on 4 vCPUs (AMD EPYC).", "Together these used 2.4 vCPU-hours."]}}